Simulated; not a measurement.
{"formula": "C26H42Cl4N4O", "space_group": "P1", "property": "Bader charges", "method": {"name": "r²SCAN+rVV10, with Bader's analysis of the density", "program": "our DFT code", "known_error": "In our tests on over 100 crystals, our DFT code's and VASP's mean charges of an element differed by 0.01 e in the median, and by about 0.3 e at most, in perchlorates, where our DFT code's match a calculation with all the electrons."}, "notes": ["Sites are numbered by element in the order of the structure's list, and are given only where an element's atoms differ by 0.05 e or more.", "A Bader charge is not an oxidation state: in a salt it's usually smaller, and in an alloy it also counts how the atoms share the space.", "Our own script averages the atoms' charges, and gives any maximum of the density on a bond between two like atoms of a non-metal or metalloid to those atoms.", "The remaining notes are on the crystal's structure and ground state.", "In a crystal of molecules, the gap in r²SCAN+rVV10 was typically 35 to 45% narrower than by G₀W₀ in our tests."], "values": {"mean_charges_e": {"C": 0.14, "H": 0.13, "O": -1.24, "N": -1.22, "Cl": -0.76}, "charges_of_unlike_sites_e": {"C1": 0.0, "C2": 0.02, "C3": 0.27, "C4": 0.01, "C5": 0.47, "C6": 0.01, "C7": -0.01, "C8": 0.5, "C9": 0.0, "C10": 0.24, "C11": 0.04, "C12": 0.04, "C13": 0.23, "C14": 0.0, "C15": 0.23, "C16": 0.0, "C17": 0.04, "C18": 0.03, "C19": 0.0, "C20": -0.02, "C21": 0.25, "C22": 0.49, "C23": 0.26, "C24": 0.01, "C25": 0.45, "C26": 0.03, "H1": -0.01, "H2": 0.03, "H3": 0.06, "H4": 0.06, "H5": 0.02, "H6": 0.12, "H7": 0.04, "H8": 0.52, "H9": 0.02, "H10": 0.0, "H11": 0.11, "H12": 0.48, "H13": 0.16, "H14": 0.05, "H15": 0.09, "H16": 0.14, "H17": 0.0, "H18": 0.09, "H19": 0.07, "H20": 0.08, "H21": 0.04, "H22": 0.03, "H23": 0.07, "H24": 0.01, "H25": 0.59, "H26": 0.13, "H27": 0.6, "H28": 0.17, "H29": 0.48, "H30": 0.01, "H31": 0.12, "H32": 0.05, "H33": 0.07, "H34": 0.1, "H35": 0.52, "H36": 0.02, "H37": 0.19, "H38": 0.06, "H39": 0.04, "H40": 0.06, "H41": 0.05, "H42": 0.0, "N1": -1.37, "N2": -1.06, "N3": -1.06, "N4": -1.38}, "mean_basin_volumes_Å3": {"C": 8.8, "H": 5.6, "O": 20.0, "N": 11.1, "Cl": 34.9}}, "structure": {"cell": {"a": 6.685, "b": 9.32, "c": 11.32, "alpha": 103.81, "beta": 91.97, "gamma": 97.9}, "sites": [["C", "1a", 0, 0, 0], ["C", "1a", -0.0257, 0.3861, 0.5194], ["C", "1a", 0.0221, 0.5169, 0.4633], ["C", "1a", 0.0584, 0.6668, 0.5571], ["C", "1a", 0.0912, 0.5071, 0.8879], ["C", "1a", 0.0828, 0.8008, 0.5002], ["C", "1a", 0.1454, 0.3077, 0.9781], ["C", "1a", 0.1223, 0.3376, 0.5825], ["C", "1a", 0.1208, 0.6862, 0.2745], ["C", "1a", 0.1549, 0.5247, 0.2607], ["C", "1a", 0.22, 0.4402, 0.9473], ["C", "1a", 0.2213, 0.7914, 0.3939], ["C", "1a", 0.4024, 0.5824, 0.4344], ["C", "1a", 0.4247, 0.7439, 0.4215], ["C", "1a", 0.5106, 0.0388, 0.057], ["C", "1a", 0.5295, 0.8743, 0.0437], ["C", "1a", 0.7303, 0.8526, 0.1028], ["C", "1a", 0.7342, 0.1844, 0.5552], ["C", "1a", 0.7858, 0.9731, 0.2222], ["C", "1a", 0.7781, 0.3087, 0.5077], ["C", "1a", 0.8018, 0.1323, 0.2044], ["C", "1a", 0.8208, 0.318, 0.8906], ["C", "1a", 0.8495, 0.0993, 0.9764], ["C", "1a", 0.9003, 0.8482, 0.0146], ["C", "1a", 0.888, 0.1396, 0.6153], ["C", "1a", 0.9437, 0.244, 0.9492], ["H", "1a", 0.0186, 0.7937, 0.0469], ["H", "1a", -0.0414, 0.6913, 0.2669], ["H", "1a", 0.0211, 0.447, 0.217], ["H", "1a", 0.0949, 0.9846, 0.9224], ["H", "1a", 0.0998, 0.057, 0.081], ["H", "1a", 0.1382, 0.608, 0.8583], ["H", "1a", 0.1428, 0.899, 0.5729], ["H", "1a", 0.1887, 0.1807, 0.6738], ["H", "1a", 0.1905, 0.6705, 0.6184], ["H", "1a", 0.1851, 0.7231, 0.1972], ["H", "1a", 0.2481, 0.2563, 0.0253], ["H", "1a", 0.2209, 0.3819, 0.3657], ["H", "1a", 0.2786, 0.391, 0.6007], ["H", "1a", 0.2513, 0.904, 0.3792], ["H", "1a", 0.2871, 0.4991, 0.2102], ["H", "1a", 0.3775, 0.4888, 0.9685], ["H", "1a", 0.4039, 0.8259, 0.0884], ["H", "1a", 0.427, 0.0822, 0.1357], ["H", "1a", 0.4248, 0.5755, 0.5285], ["H", "1a", 0.4408, 0.0582, 0.9749], ["H", "1a", 0.5029, 0.8179, 0.5048], ["H", "1a", 0.5132, 0.8129, 0.9478], ["H", "1a", 0.5095, 0.521, 0.3801], ["H", "1a", 0.5209, 0.753, 0.3465], ["H", "1a", 0.5757, 0.9217, 0.7194], ["H", "1a", 0.582, 0.1239, 0.5459], ["H", "1a", 0.6521, 0.7722, 0.7201], ["H", "1a", 0.662, 0.2764, 0.8626], ["H", "1a", 0.6847, 0.2461, 0.093], ["H", "1a", 0.6691, 0.9589, 0.2857], ["H", "1a", 0.6572, 0.3424, 0.459], ["H", "1a", 0.7061, 0.7434, 0.1243], ["H", "1a", 0.7129, 0.2, 0.2682], ["H", "1a", 0.7473, 0.0381, 0.8977], ["H", "1a", 0.7933, 0.4947, 0.8182], ["H", "1a", 0.8385, 0.778, 0.9255], ["H", "1a", 0.8682, 0.0433, 0.6541], ["H", "1a", 0.8931, 0.5147, 0.4002], ["H", "1a", 0.9298, 0.9611, 0.2649], ["H", "1a", 0.9581, 0.1878, 0.2152], ["H", "1a", 0.9285, 0.6714, 0.6133], ["H", "1a", 0.9331, 0.8179, 0.4685], ["O", "1a", 0.6956, 0.8721, 0.7085], ["N", "1a", 0.0746, 0.2184, 0.628], ["N", "1a", 0.1991, 0.4953, 0.3825], ["N", "1a", 0.713, 0.1348, 0.0817], ["N", "1a", 0.8963, 0.4446, 0.862], ["Cl", "1a", 0.3043, 0.1809, 0.3393], ["Cl", "1a", 0.3669, 0.082, 0.7617], ["Cl", "1a", 0.5582, 0.553, 0.7423], ["Cl", "1a", 0.6408, 0.457, 0.1484]], "relaxed_in": "r²SCAN+rVV10", "starting_structure": "a measured one from the Crystallography Open Database"}, "ground_state": {"method": "r²SCAN+rVV10", "program": "our DFT code", "energy_above_hull_meV_per_atom": 144, "magnetic_order": "none"}, "notes_on_the_results": {"notes": ["The remaining notes are on the crystal's structure and ground state.", "Its volume ends 6% smaller than in the measured structure from which it began. The calculation leaves out thermal and zero-point expansion."]}, "run_times": {"this_property": ["Our DFT code, r²SCAN+rVV10 single point with Bader charges (77 atoms, 72 k-points): 98 s on 16 vCPUs (Intel Xeon)."]}}